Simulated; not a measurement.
{"formula": "Tl2MgGeSe4", "space_group": "I-42m", "property": "relaxed structure and formation energy", "method": {"name": "r²SCAN+rVV10", "program": "our DFT code"}, "notes": ["A learned potential took the relaxation's first steps, and DFT finished it. No distortion of lower symmetry was looked for, except any that an order of spins or orbitals brings, so the crystal may be unstable against one.", "The values with spin–orbit coupling rest on a further run, with no atom moved. All the others leave it out. In our tests on six compounds, our DFT code and VASP differed by 0.01 eV per atom on average in the coupling's effect on the formation energy.", "The hull is built from a list of measured and predicted phases of these elements, in the same method. Most of those were relaxed by a learned potential and then loosely by DFT, which in a few left the potential's cell as it was.", "Without spin–orbit coupling, which lowers free atoms of Tl, Pb, Bi and Po, the cohesive energy is too high.", "Our list of phases has no other structure of this formula, so none was compared.", "Without spin–orbit coupling, a narrow gap in r²SCAN+rVV10 of a compound of Sb, Te, Hg or Tl can be too wide as well as too narrow.", "With spin–orbit coupling a gap in r²SCAN+rVV10 is usually too narrow, so it needn't be nearer the real one than the gap without."], "values": {"formation_energy_eV_per_atom": -0.701, "energy_above_hull_meV_per_atom": 0, "cohesive_energy_eV_per_atom": 3.38, "band_gap_eV": 0.84, "gap_is_direct": true, "least_direct_gap_eV": 0.84, "density_g_per_cm3": 6.43, "volume_Å3_per_atom": 26.53, "magnetic_order": "none", "formation_energy_with_spin_orbit_eV_per_atom": -0.664, "band_gap_with_spin_orbit_eV": 0.63, "least_direct_gap_with_spin_orbit_eV": 0.63, "dimensions_of_bonding": 3, "is_polar": false, "nearest_neighbours_Å": {"Ge–Se": 2.38, "Mg–Se": 2.6, "Tl–Tl": 3.29}, "neighbours": {"Tl": "2 Tl at 3.29 Å and 8 Se (4 at 3.35 and 4 at 3.51 Å)", "Mg": "4 Se at 2.60 Å [MgSe₄ tetrahedron, angles 92 to 119°]", "Ge": "4 Se at 2.38 Å [GeSe₄ tetrahedron, angles 103 to 113°]", "Se": "1 Ge at 2.38 Å, 1 Mg at 2.60 Å and 4 Tl (2 at 3.35 and 2 at 3.51 Å)"}, "shortest_distances_of_other_pairs_Å": {"Mg–Ge": 3.29}, "lowest_mixture_of_other_formulas": [{"formula": "Tl2GeSe3", "space_group": "P-1", "share_of_atoms": 0.75, "formation_energy_eV_per_atom": -0.432, "structure_is_from": "the Materials Project"}, {"formula": "MgSe", "space_group": "Fm-3m", "share_of_atoms": 0.25, "formation_energy_eV_per_atom": -1.473, "structure_is_from": "the Materials Project"}], "energy_above_that_mixture_meV_per_atom": -9}, "structure": {"cell": {"a": 8.029, "c": 6.583}, "sites": [["Tl", "4c", 0, 0.5, 0], ["Mg", "2a", 0, 0, 0], ["Ge", "2b", 0, 0, 0.5], ["Se", "8i", 0.1642, 0.1642, 0.2754]], "relaxed_in": "r²SCAN+rVV10", "before_relaxation": {"source": "a calculated one, made by putting other elements into a structure from the Materials Project or the Crystallography Open Database and relaxing it with the learned potential PET-OMat", "space_group": "I-42m", "cell": {"a": 8.214, "c": 6.693}, "sites": [["Tl", "4c", 0, 0.5, 0], ["Mg", "2a", 0, 0, 0], ["Ge", "2b", 0, 0, 0.5], ["Se", "8i", 0.1621, 0.1621, 0.2752]]}}, "notes_on_the_results": {"notes": ["Through its 8 Se, Tl shares faces with 2 Tl, edges with 4 Tl, 2 Mg and 2 Ge, and corners with 8 Tl, 4 Mg and 4 Ge. Through its 4 Se, Mg shares edges with 4 Tl and 2 Ge, and corners with 8 Tl. Through its 4 Se, Ge shares edges with 4 Tl and 2 Mg, and corners with 8 Tl.", "The formation energy is relative to hcp Tl, hcp Mg, diamond Ge and trigonal Se.", "No moments survive from a start with parallel spins.", "The band gap is direct, at the zone-boundary point k = (1, 0, 0). Here k is in the reciprocal axes of the conventional cell."], "on_the_method": {"known_error": "On compounds with a large volume per atom in our tests, it missed measured formation enthalpies by 0.06 eV per atom and volumes by 1.7% on average. Its competing phases and elements may have used any of our builds. Put on one zero, their energies agreed within 0.13 meV per atom in nine of ten, but about one magnetic run in fifty ended in another state."}}, "run_times": {"relaxation_and_ground_state": ["The learned potential PET-MAD, first guess at the structure, which DFT may not use (8 atoms): 9 s on 4 vCPUs (AMD EPYC).", "Our DFT code, r²SCAN+rVV10 single point, 2 runs (8 atoms): 6 s (63 k-points) and 8 s (45 k-points, spin-polarised) on 4 vCPUs (AMD EPYC).", "Our DFT code, r²SCAN+rVV10 relaxation (8 atoms, 45 k-points, 7 steps): 15 s on 4 vCPUs (AMD EPYC).", "Our DFT code, r²SCAN+rVV10 relaxation (8 atoms, 192 k-points, 4 steps): 11 s on 16 vCPUs (AMD EPYC).", "Our DFT code, r²SCAN+rVV10 single point with band energies, 2 runs (8 atoms, 5×5×5 k-mesh): 13 s (bands at 59 k-points) and 13 s (bands at 3 k-points) on 4 vCPUs.", "Our DFT code, r²SCAN+rVV10+SOC single point with band energies, 2 runs (8 atoms, 63 k-points): 8 s (bands at 9 k-points) and 11 s (with a search for the band edges over many further k-points) on 16 vCPUs (AMD EPYC).", "Together these used 12 vCPU-minutes."]}}